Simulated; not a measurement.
{"film": "amorphous In–Al–Zn oxide (In:Al:Zn = 3:1:2)", "defect": "one H in an oxygen vacancy", "series": "Single H atoms in oxygen vacancies in amorphous In–Al–Zn oxide (In:Al:Zn = 3:1:2), from site to site", "method": "Plane-wave PAW DFT in our DFT code, at the one k-point (¼, ¼, ¼) and at the film's own fixed lattice. r²SCAN found the structures, with the middle of a smooth cutoff at 330 eV in the searches and then at 540 eV. HSE06, DD-PBE0 and HISS are single points at those structures, at 510 eV. DD-PBE0 has 1/ε∞ = 0.274 of exact exchange, by the film's calculated ε∞, and HISS is a double range-separated hybrid. An even number of electrons was relaxed without spin, and then tested for a lower magnetic state in r²SCAN, but in the hybrids only at saddles with a narrow gap. \"HSE06, relaxed\" is no single point, but has each structure converged again in HSE06. At each charge DFT relaxed starting structures about the site, and for a full shell that stayed there a learned potential proposed more. The lowest form at the site was taken, which needn't be the lowest in the cell. Where hops were searched, it then settled, step by step, into any lower minimum that it reaches with its electrons kept, either over less than 0.2 eV or, if that minimum is no hop away, by a way no higher than its lowest hop. Values are for the settled form unless they say otherwise. Only forms with the H on metal were searched, and a hydroxyl beside trapped electrons may lie lower, as one did by 1.1 eV in r²SCAN in a cell of amorphous SnO₂. Further electrons count as the defect's if a metal within 4.2 Å of the H has a good share of them, so their trap may be a new bond beside it. Some starts at −1 moved metals, an O or the H by 1 to 3 Å to make room for one, and how fast such a form arises is unknown. The learned potential followed up only the first round of those starts, and only where that gave a new or lower form. A formation energy has the Fermi level at the conduction edge, counts O from ½O₂ and H from ½H₂ at rest, and has Kumagai and Oba's correction for a charge's images. A level (q/q′) is the Fermi level at which those charges tie. Levels are counted from the same method's conduction edge in the perfect cell, with its atoms at rest, so a negative one is in the gap and a positive one in the band. That edge is at Γ, from a 2×2×2 mesh. Electrons that spread over more than a quarter of the atoms are the band's, and give no value. Atoms' shares and charges, lengths and harmonic wavenumbers are r²SCAN's. A free energy adds the ideal gas and three modes for each atom that comes or goes, and no other change in the film's vibrations or edges. To see whether the glass itself had relaxed, each full shell's form was undone, with any missing O put back in the best of up to 25 holes. A form one hop away wasn't, and may include such a gain. It's the end of one of the lowest few hops, and others may end lower. A metal counts as bonded to O and to H within 2.65 and 2.45 Å for In, 2.35 and 2.2 Å for Al and 2.5 and 2.25 Å for Zn. A bond to O is broken or made if it passes that by 0.15 Å on both sides. Coordinates are in Å from the O, the vacant site, the H or the middle of two H.", "film's_making": "The film is modelled by 6 cubic and periodic cells of 154 atoms, with no surface and no hydrogen of their own. They're fully oxidised (In at +3, Al at +3, Zn at +2), so no cation dopes them, and they have no carriers. A learned potential cooled each from a melt, at 30 K/ps from 1,900 to 700 K, at no pressure. Its cations began mixed at random, and cells so small can't show whether they would separate. r²SCAN relaxed the cells to zero pressure, though a cube keeps a shear stress, mostly of 1 to 2 GPa, and aged them: it put a vacancy (neutral, and +2) or a proton at each O, or a hydride beside each metal atom, relaxed, undid that and relaxed again, and kept forms that were over 0.04 eV lower with no O–O or metal–metal bond. A wider search can still find lower ones. A sputtered or ALD film isn't made so, and its structure may differ.", "known_errors": "A random sample of defects was repeated, across some tens of amorphous oxides of In or Sn with various other cations. At the same structures, 34 r²SCAN levels differed in VASP by 0.03 eV, and 70 formation energies by 0.05 (root mean squares; 2 and 4% of the gap). From each method's conduction edge, 136 levels lay on average 0.53 eV higher in r²SCAN than in the RPA with G₀W₀'s edge, and 0.38 higher in HSE06 (20 and 14% of G₀W₀'s gap). DD-PBE0's and HISS's differed from the RPA's by 2 and 4% of it (root mean squares), though their gaps are 19 and 23% wider. None of those was a one-electron level, or that of a hydroxyl's own search. The following tests are of the same methods in amorphous In–Ga–Zn oxides, and not in this film. At 34 sites r²SCAN's search was repeated with twice the effort and another seed. Of their 60 forms, 49 kept their energy within 0.05 eV. Seven came out lower, by up to 0.4 eV (about 30% of r²SCAN's gap), and four higher, by up to 0.75. Forms in five compositions were relaxed again in cells eight times as large, in r²SCAN at the lower cutoff and with no new search. Some bare vacancies then gave their electrons to the band, and fell by 0.4 to 1.5 eV (30% of r²SCAN's gap or more), so the small cell can hold forms that a film wouldn't. They were all three neutral ones whose filled level lay within 0.3 eV of the conduction edge, three of 13 from there to 0.7, and seven of nine at +1 within 0.6, but none of 13 deeper forms. With electrons kept at the defect, 39 levels moved by 0.05 eV (root mean square; 4% of that gap), and 81 formation energies by 0.06, but 20 others, in which more than five atoms move over 0.5 Å, by 0.18 (15%). Those tests were made before starts that rearrange the film were added at −1. With about twice the starts, that form's energy then stayed within 0.05 eV at 11 of 16 sites, fell at two, by up to 0.7 eV (about half of r²SCAN's gap), and rose at three, by up to 0.5. In cells eight times as large, 20 forms with two electrons trapped beside one H were relaxed again too. Five of the nine whose filled level lay over r²SCAN's conduction edge or within 0.3 eV of it gave them to the band, but none of 11 deeper ones. With their electrons kept, their levels moved by 0.05 eV (root mean square; 3% of r²SCAN's gap).", "lab_check": "Nothing that this method gives for defects in this film has been checked against measurements. Against six measured amorphous oxides with Sn or Mg, HSE06's gaps were on average 31% too narrow, and HISS's and DD-PBE0's 12 and 15% off (root mean squares). What follows is of the same method in oxides of In, Ga and Zn alone. We found no measured thermodynamic level or formation energy of this defect in an amorphous film, so those and their trends with composition are unchecked. In crystalline ZnO, r²SCAN makes H on an O site a shallow donor, as is observed. Five of hydrogen's harmonic wavenumbers in crystalline ZnO and In₂O₃ were 5.3% from measured ones in r²SCAN (root mean square, with the stretches' anharmonicity taken out), which just misses our bar of 5%. This defect's two were 8% low and 5% high. HSE06's gap of amorphous InGaZnO₄ is 21% under measured ones, and DD-PBE0's and HISS's are 8 to 9% over.", "cell": {"atoms": "In33 Al11 Zn22 O88", "side_Å": 12.57, "film's_density_g/cm³": 5.88}, "site": "cell 3, site 69 (In3Zn), an O that was chosen at random, apart from its cell's others", "that_O_in_the_perfect_film": {"its_metals_(and_how_many_O_each_has)": "Zn at 2.06 Å (4 O), In at 2.10 Å (5 O), In at 2.16 Å (5 O), In at 2.39 Å (6 O)", "Bader_charge_e": -1.28, "electron's_potential_energy_over_the_mean_at_O_eV": -0.42, "atoms_within_3.5_Å_xyz": "O 0.00 0.00 0.00; Zn -0.43 -0.40 -1.97; In 2.07 -0.31 -0.17; In -1.44 1.58 0.29; In -0.36 -2.31 0.48; O 1.61 -2.37 -0.34; O -1.35 -2.07 -1.60; O -2.20 -1.52 1.33; O -2.99 0.67 -0.74; O -0.80 1.28 -2.79; O 2.10 1.30 -2.01; O 2.57 -0.87 1.82; O 1.15 -1.12 -2.87; O -0.66 3.18 -0.70; O -2.31 1.28 2.19"}, "cell's_gap_eV": {"r²SCAN": 1.38, "HSE06": 2.44, "DD-PBE0": 3.37, "HISS": 3.37, "HSE06, relaxed": 2.5}, "calculated_static_permittivity_in_the_correction": 13.8, "charges": [{"charge": "+1", "starting_structures": "28", "hydrogen_is": "H on metal", "hydrogen": [{"nearest_O_Å": 2.954, "its_metals": "In at 1.91 Å (4 O), In at 2.20 Å (4 O)", "Bader_charge_e": -0.46}], "from_the_chosen_site_Å": 0.61, "film's_change": {"furthest_move": "Zn by 0.30 Å"}, "atoms_within_3.5_Å_xyz": "H 0.00 0.00 0.00; In 1.75 -0.72 -0.28; In -1.81 1.25 0.14; Zn -0.77 -1.04 -2.41; O 1.86 0.75 -2.17; O -0.88 2.69 -0.93; O 1.24 -2.74 -0.54; O 2.27 -1.41 1.67; In -0.62 -3.08 0.30; Zn 0.50 2.25 -2.22; O -1.03 0.72 -2.95; O -2.33 -2.07 1.16; O -2.51 0.74 2.05; O -3.21 0.13 -0.89; O -1.56 -2.58 -1.69", "H's_wavenumbers_cm⁻¹": [1139, 669, 538], "formation_energy_eV": {"r²SCAN": 3.58, "HSE06": 3.57, "DD-PBE0": 3.98, "HISS": 4.15, "HSE06, relaxed": 3.58}, "of_which_the_images'_correction_in_r²SCAN_eV": 0.1, "a_lower_form_one_hop_away": {"hop": "from H on metal to a hydroxyl", "barrier_in_r²SCAN_eV": 0.39, "formation_energy_eV": {"r²SCAN": 2.32, "HSE06": 2.21, "DD-PBE0": 2.68, "HISS": 3.07, "HSE06, relaxed": 2.23}}, "to_add_for_a_free_energy_eV": {"for its O, against 0.2 bar of O₂": {"100 °C": -0.38}, "for its H, against 0.05 bar of H₂": {"100 °C": 0.26, "250 °C": 0.37}, "note": "Those two gases can't be in equilibrium together. In H₂, water sets a far lower potential for O, which wasn't calculated."}}, {"charge": "0", "starting_structures": "6, of which 5 gave electrons to the conduction band", "hydrogen_is": "H on metal", "hydrogen": [{"nearest_O_Å": 2.848, "its_metals": "Zn at 1.74 Å (3 O), In at 2.00 Å (4 O)", "Bader_charge_e": -0.47}], "trapped_electrons": {"of_the_highest_filled_level": "In with 4 O has 32% (and gains 0.51 e)"}, "from_the_chosen_site_Å": 0.46, "film's_change": {"furthest_move": "In by 1.59 Å", "move_over_0.5_Å": "2 In, 3 O and 2 Zn", "bonds_broken": "2 In–O and 5 Zn–O", "bonds_made": "3 In–O and 2 Zn–O"}, "trapped_electrons'_Kohn–Sham_level_eV": {"r²SCAN": -0.04, "HSE06": -0.52, "DD-PBE0": -1.34, "HISS": -1.04, "HSE06, relaxed": -0.58}, "formation_energy_eV": {"r²SCAN": 5.0, "HSE06": 4.84, "DD-PBE0": 4.89, "HISS": 5.23, "HSE06, relaxed": 4.84}}, {"charge": "−1", "starting_structures": "74, of which 37 gave electrons to the conduction band, 4 trapped their charge elsewhere in the film and 5 went to another place or bonding", "hydrogen_is": "H on metal", "hydrogen": [{"nearest_O_Å": 2.763, "its_metals": "In at 1.72 Å (4 O)", "Bader_charge_e": -0.34}], "trapped_electrons": {"of_the_highest_filled_level": "In with 3 O has 23% (and gains 0.80 e), Zn with 3 O has 13% (and gains 0.28 e)", "closest_of_those_metals": "In–Zn at 2.65 Å, against 3.09 in the perfect film"}, "from_the_chosen_site_Å": 2.03, "film's_change": {"furthest_move": "O by 0.41 Å", "bonds_broken": "1 In–O"}, "atoms_within_3.5_Å_xyz": "H 0.00 0.00 0.00; In -1.47 0.33 -0.83; O 2.12 0.61 1.66; O -2.50 -0.26 1.16; O -0.72 1.70 -2.24; In 1.94 -1.96 -1.40; O 0.08 2.36 2.24; Al 1.12 1.17 2.99", "H's_wavenumbers_cm⁻¹": [1780, 595, 385], "trapped_electrons'_Kohn–Sham_level_eV": {"r²SCAN": -0.35, "HSE06": -0.93, "DD-PBE0": -1.76, "HISS": -1.46, "HSE06, relaxed": -0.93}, "formation_energy_eV": {"r²SCAN": 4.66, "HSE06": 4.32, "DD-PBE0": 3.98, "HISS": 4.4, "HSE06, relaxed": 4.29}, "of_which_the_images'_correction_in_r²SCAN_eV": 0.09, "to_add_for_a_free_energy_eV": {"for its O, against 0.2 bar of O₂": {"100 °C": -0.38}, "for its H, against 0.05 bar of H₂": {"100 °C": 0.28}, "note": "Those two gases can't be in equilibrium together. In H₂, water sets a far lower potential for O, which wasn't calculated."}}], "level_(+1/−1)_from_the_conduction_edge_eV": {"r²SCAN": 0.54, "HSE06": 0.38, "DD-PBE0": 0.0, "HISS": 0.13, "HSE06, relaxed": 0.35}, "that_level_with_the_lower_forms_one_hop_away_eV": {"r²SCAN": 1.17, "HSE06": 1.06, "DD-PBE0": 0.65, "HISS": 0.67, "HSE06, relaxed": 1.03}, "stable_charge_at_the_conduction_edge,_before_any_hop": {"r²SCAN": "+1", "HSE06": "+1", "DD-PBE0": "+1", "HISS": "+1", "HSE06, relaxed": "+1"}, "those_methods_agree_on_it": true, "formation_energy_of_this_site's_vacancy_with_no_H,_before_any_settling_elsewhere,_by_charge_eV": {"+2": {"r²SCAN": 3.94, "HSE06": 4.21, "DD-PBE0": 5.04, "HISS": 5.32, "HSE06, relaxed": 4.27}, "0": {"r²SCAN": 3.78, "HSE06": 3.54, "DD-PBE0": 3.59, "HISS": 3.94, "HSE06, relaxed": 3.55}}, "energy_of_filling_it_from_H₂,_for_each_H,_with_electrons_at_the_conduction_edge_eV": {"from charge 0 to +1": {"r²SCAN": -0.2, "HSE06": 0.02, "DD-PBE0": 0.38, "HISS": 0.21, "HSE06, relaxed": 0.04}, "from charge +2 to +1": {"r²SCAN": -0.36, "HSE06": -0.65, "DD-PBE0": -1.06, "HISS": -1.18, "HSE06, relaxed": -0.69}}, "repeats": [{"method": "r²SCAN in VASP 6.6.1, with its usual PAW potentials (In_d, Al, Zn, O and H), at 600 eV and at the same k-point and structures. Where a filled level lies within 0.5 eV of the conduction edge, the lower of a singlet and a triplet is taken. A charged cell's PBEsol start warns of BRMIX, as it begins from neutral atoms. The gases, the alignment, the gap and the edge are VASP's own, the last two from a run at Γ alone.", "cell's_gap_eV": 1.36, "formation_energy_by_charge_eV": {"+1": 3.69, "−1": 4.66}, "level_(+1/−1)_from_the_conduction_edge_eV": 0.49}], "notes": ["At charge 0, in r²SCAN, HSE06 and relaxed HSE06, the highest filled level lies over the conduction edge or within 0.6 eV of it, so in a larger cell the band may take its electrons.", "At charge −1, a start whose charge was trapped further off, and so doesn't count as this defect's, lay 0.3 eV lower in the search."], "note_on_the_runs": "A run of rough relaxations has up to four, with the time of all and the steps of the longest.", "run_times": ["rough r²SCAN relaxations of a search, in our DFT code, 37 runs (154 atoms): 63 to 1,990 s each on 4 vCPUs (AMD EPYC, Intel Xeon).", "relaxations with a learned potential, and not DFT, 2 runs (154 atoms): 5 to 7 s each on one shared H100.", "r²SCAN relaxation and single point, in our DFT code, 4 runs (154 atoms): 149 to 509 s each on 8 vCPUs (AMD EPYC, Intel Xeon).", "single points in HSE06, DD-PBE0, HISS, with the search for lower states, in our DFT code, 2 runs (154 atoms): 1,017 to 1,662 s each on 16 vCPUs (AMD EPYC, Intel Xeon).", "HSE06 relaxation and single point, in our DFT code, 2 runs (154 atoms): 731 to 2,244 s each on 16 vCPUs (Intel Xeon).", "r²SCAN force constants by finite differences, in our DFT code, 3 runs (154 atoms): 139 to 323 s each on 8 vCPUs (AMD EPYC, Intel Xeon).", "single points in HSE06, DD-PBE0, HISS, with the search for lower states, in our DFT code, 2 runs (154 atoms): 46 to 83 s each on one H100.", "HSE06 relaxation and single point, in our DFT code, 2 runs (154 atoms): 20 to 39 s each on one H100.", "the molecule O₂ in each method, in our DFT code (2 atoms): 195 s on 8 vCPUs (AMD EPYC).", "the molecule H₂ in each method, in our DFT code (2 atoms): 158 s on 8 vCPUs (AMD EPYC).", "single points in r²SCAN, HSE06, DD-PBE0, HISS, with the search for lower states, in our DFT code (154 atoms): 174 s on one H100.", "single points in HSE06, with the search for lower states, in our DFT code (154 atoms): 46 s on one H100."]}